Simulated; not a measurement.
{"formula": "Ba2MgGa2P4", "space_group": "C2/m", "property": "band gap", "method": {"name": "HSE06, without phonons or spin–orbit coupling, but for the values that name the coupling", "program": "dft", "known_error": "In our tests on 27 semiconductors to which it gave under 1 eV, HSE06 missed the measured gap by 0.2 eV on average."}, "notes": ["HSE06's band edges were sought on its k-mesh, at points where the ground state's bands lie at or near their edges, and where its own levels pointed to a narrower gap. So a place that symmetry doesn't fix is usually taken from those bands, and is only rough.", "Coordinates of k are in the reciprocal axes of the conventional cell."], "values": {"band_gap_eV": 0.91, "gap_type": "indirect", "valence_top_at": "near k = (0, 0.32, 0)", "conduction_bottom_at": "zone-boundary point k = (0, 0, 0.5)", "least_direct_gap_eV": 1.19, "least_direct_gap_at": "zone-boundary point k = (1, 0, −0.5)", "band_gap_with_spin_orbit_eV": 0.91}, "structure": {"cell": {"a": 15.57, "b": 3.944, "c": 7.37, "beta": 108.85}, "sites": [["Ba", "4i", 0.1223, 0, 0.5443], ["Mg", "2a", 0, 0, 0], ["Ga", "4i", 0.3335, 0, 0.0152], ["P", "4i", 0.214, 0, 0.1839], ["P", "4i", 0.4794, 0, 0.2307]], "relaxed_in": "r²SCAN", "starting_structure": "a calculated one from the Alexandria database"}, "ground_state": {"method": "r²SCAN", "program": "dft", "energy_above_hull_meV_per_atom": 72, "band_gap_eV": 0.54, "magnetic_order": "none"}, "notes_on_the_results": {"notes": ["Spin–orbit coupling doesn't change the gap in r²SCAN on this structure, and so is taken not to change HSE06's."]}, "run_times": {"this_property": ["HSE06 single point with band energies (9 atoms, 80 k-points, bands at 5 k-points): 26 s on 16 vCPUs (AMD EPYC).", "r²SCAN+SOC single point with band energies (9 atoms, 80 k-points, with a search for the band edges over many further k-points): 16 s on 16 vCPUs (AMD EPYC).", "Together these used 11 vCPU-minutes.", "Of these, the runs added for a study of the band edges with spin–orbit coupling (methods run: r²SCAN+SOC) used 4.3 vCPU-minutes.", "A calculation may also rest on runs that weren't added for it."]}}